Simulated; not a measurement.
{"film": "Ir", "face": "Ir(111)", "precursor": "Ir(EtCp)(chd)", "co_reactants": ["N2H4"], "abbreviations": {"EtCpH": "1-ethylcyclopentadiene, C7H10", "EtCp": "ethylcyclopentadienyl, C7H9", "chd": "1,3-cyclohexadiene, C6H8", "C6H6": "benzene, C6H6"}, "about": "A calculated cycle of thermal atomic layer deposition (ALD), in growth on one face of the film itself, so it says nothing of nucleation on another material. Its values are calculated, and use a measurement only where they say so. The precursor and the process may never have been tried, and volatility wasn't calculated. * marks an adsorbed species, (g) a gas and (s) a solid. Formulas show which atoms are joined, and no multiple bonds.", "caveat": "In rev-vdW-DF2's tests of this slab with Cl, CO and an adatom, a finer k-mesh than the energies' moved an energy of adsorption by up to 0.02 eV (1.0%), a wider cell (where the site was the same) by 0.05 eV (2.3%), and more held layers by 0.06 eV (2.9%), where the percentages are of those energies' mean size.", "series": ["Thermal ALD on Ir(111) with N2H4, in which the metal's precursor changes", "Thermal ALD on Ir(111) from Ir(EtCp)(chd), in which the co-reactant changes", "Thermal ALD from Ir(EtCp)(chd) and N2H4, in which the film or its face changes"], "conditions": "Ir(EtCp)(chd) at 10 Pa for 2 s, then N2H4 at 100 Pa for 10 s, each followed by 5 s in vacuum.", "method": {"slab": "The slab was cut from the crystal at rev-vdW-DF2's lattice (a = 3.859 Å), and is 11.1 Å thick, with its lowest 67% of atoms held.", "dft": "Plane-wave PAW DFT in our DFT code. Each adsorbed fragment and each step was calculated alone on a slab about 11 to 14 Å wide. Learned potentials proposed poses and paths, and rev-vdW-DF2 gave the structures and the adsorbates' harmonic vibrations. r²SCAN+rVV10, optB88-vdW and RPBE are single points on those. optB88-vdW is close kin to rev-vdW-DF2, so their agreement shows little. RPBE has no dispersion, and can leave a molecule unbound on those structures, which acts as a false barrier to its landing, so its kinetics means little for bulky precursors.", "network": "The steps were listed by rule: the loss of each ligand, the scissions of small fragments, chosen transfers of H and of ligands, and the ways to volatile products. A step outside that list may be faster. A metal complex or silane that any of our cycles doses is taken only in the pose in which it lands, even where a step makes it on the face. Some have a form that is lower by 0.2 to about 2 eV, so such a step can be far too slow. A larger ligand breaks down only by the one or two routes that a rough search with the learned potential PET-MAD found easiest, and takes H in one order. That choice matters: for one Ru precursor, adding other cycles' carbon fragments cut the growth 7 to 600 times, and the precursor's own deposition thousands of times.", "rates": "Harmonic transition-state theory, on the adsorbates' own modes less a saddle's lowest, with those under 50 cm⁻¹ raised to that, and ideal gases with their full entropy. There's no tunnelling, and equivalent paths count once. Diffusion and a molecule's landing in its adsorbed state are assumed to have no barrier. An atom joins or leaves a solid, with no barrier, as a bare adatom. On a flat face a lone one usually lies well above the solid, so the last ligand may leave more easily at a real step or island. A metal atom can also do so with one of the face's O, as at a kink, and in a further run with one halogen. Either can give etching, which may or may not be real. Where DFT's layers of a compound film's own elements, or of Al or Zn, gather into islands, atoms also pass straight between those and the solids, which can speed etching as well as growth, though a step's values are a lone adatom's. Other atoms first have to leave theirs.", "simulation": "Our own mean-field rate equations, with 15 sites a nm² and nothing fitted to measurements, ran from the clean face for up to 100 cycles. Residues can go on building up for thousands, so even a growth that isn't marked as still changing may later fall, or stop. By-products never return, one with a metal, Si or B but no C or H leaves no faster than its vapour pressure in that functional allows (where it isn't also a reactant, and the calculated solids and 100 Pa of O2 can make it up; RPBE's is often many powers of ten above the others', and can give false etching), and the face keeps its structure. In a cycle, residues stay on top and block the face, and a solid that their chemical potentials favour is only noted. The precursor was also run by itself, on the steps that all its cycles on this face share, and once more with its metal's carbides, nitrides, oxides and phosphides free to grow and one atomic layer of the film within reach. Any carbon of its own can also become graphite, with no barrier, in a third such run, and in no other. In those three its own O, and its N except on a nitride, are crowded as its other fragments are. No other solid has a surface of its own, so the model can miss the growth of an oxide that ends a real window. The cycles ended sooner only where they repeated exactly, or were very slow to integrate. Any others are marked as still changing if their deposit varied by over 5% plus 0.005 atoms a nm² in the last 30, unless they swing. A swing's mean can depend on the time steps. Bare foreign adatoms that are under 1e-20 a site name no solid, unless the face also holds islands of them, or bare carbon chains.", "crowding": "A fragment's binding weakens as in DFT's layers of it, or of one with the same two or more atoms other than H, and steeply beyond the densest, which a small cell can make too sharp for a large ligand. Any other, and NH3, is raised by the layer's spreading pressure times its van der Waals footprint, and if it's volatile by at most its binding. Any attraction in DFT's layers is left out, unless single atoms gather into islands. A gas with a calculated vapour pressure counts as volatile above 1e-4 Pa, a sharp switch that can itself start or stop the growth. Only this cycle's own layers lend their curves, so another cycle on this face may crowd the same fragment differently. A molecule that may lie on top of the layer takes almost no room, so one that evaporates slowly can pile up past a layer. A metal complex's saddle is raised as its reactants are, and any other by the mean of its two sides. There are no hydrogen bonds between unlike species, so NH3 and H2O are hindered too much. In 5678 of our rev-vdW-DF2 calculations of a fragment or a saddle in a layer of another, made after this rule was chosen, the mean rise was 0.52 eV, and 0.80 eV by this rule, whose mean error was 0.50 eV (77% of the rises' mean size). 40% of those layers were of O, CO, Cl or F, and 75% on pure metals. A full layer can jam, since a step's products need their whole size in it, which can give a false lack of growth. Growth can be very sensitive to those sizes: making one residue 7% smaller cut one cycle's a hundredfold, and giving fragments that differ only in H their own sizes, in place of one, moved some onsets by over 200 K, in several functionals alike. The model also assumes that H crowds only H, that bare metal atoms crowd only each other, that a co-reactant's own O, N, halogen, Si, B, Al or Zn species crowd only each other (but for O beside a halide or oxide precursor), and that all the rest crowd each other. In DFT's layers those groups do crowd each other. The assumption stands in for a real layer's defects and for reactions on top of it, so the groups' amounts can add up to more than a real face holds. One further run has a single group. Where a layer was calculated in two cells, and its lone fragment binds more strongly in the wider one than in the narrower, that gain is left out, as is any smaller repulsion."}, "checks_against_measurements": ["This model missed our pass mark against published processes (70% of each outcome right, and temperatures within 50 K, better than guessing their median and 75% in order). So did an earlier version, whose cases guided its changes. It ran at its own doses, on flat faces, and is fitted to no case, but wasn't built blind to any. Growth counted, self-limited or not, at any temperature that the paper tried, unless one foreign solid stayed favoured. The figures are rev-vdW-DF2's. Its new cases are too few for a pass. Of 6 processes that grew the metal, it grew it in 3, but all of those are just old cases with one more dose. In 6 that grew an oxide or a nitride, it grew no metal, but nothing else either. For 7 precursors, its temperatures of decomposition were a mean 219 K from the published ones (42% of the absolute temperature; +162 K with its sign), or 120 K (23%; +40 K) if their carbon can become graphite, against 85 K for guessing their median. Many of the published ones are only upper bounds, and one is disputed. On the old cases, which are no test of the changes, it grew the metal in 19 of the 24 that did (RPBE in 4, and rev-vdW-DF2 in 2 if every adsorbate crowds every other), and wrongly in 3 of the 11 that didn't. It was off by 78 K (16%; +58 K) in 18 lowest reported temperatures of growth, against 47 K for guessing, and by 267 K (50%; +255 K) in 8 of decomposition, or 126 K (24%; +37 K) with graphite, against 86 K. Temperatures outside 50 to 650 °C count as those ends, and without graphite 9 of the 15 precursors didn't decompose below 650 °C. Most of the processes that grew the metal burn the ligands of Ru, Rh or Ir, and none confirms the model's growth from a chloride, or of a silicide or an aluminide.", "Against the tabulated enthalpies of 26 whole reactions of 12 precursors (halides, carbonyls and RuO₄), for each molecule of precursor, the mean absolute error was 1.57 eV (47% of the mean size) in rev-vdW-DF2, 1.59 (47%) in r²SCAN+rVV10, 1.94 (57%) in optB88-vdW and 1.76 (52%) in RPBE. Every one was too far uphill in every method, so the methods' spread doesn't show this error. VASP repeated three of them in all but RPBE, and was a further 0.05 to 0.36 eV uphill (2% to 13% of the error). In rev-vdW-DF2, 93 differences between them of over 0.3 eV (5.1 on average) were 15% off, and 95% had the right sign. So rev-vdW-DF2 missed our pass mark (0.5 eV and 15%). For 3 that burn two precursors' ligands, the mean absolute error was 5.53 eV (8.9% of the mean size) in rev-vdW-DF2, 4.46 (7.1%) in r²SCAN+rVV10, 5.67 (9.1%) in optB88-vdW and 4.88 (7.8%) in RPBE. So rev-vdW-DF2 missed our pass mark (the same).", "Against 15 barriers of small molecules on Ru, Rh, Ir and NiAl, derived from measurements (three are those of functionals that match molecular beams, one of them RPBE), the mean absolute error was 0.41 eV (46% of the mean size) in rev-vdW-DF2, 0.50 (55%) in r²SCAN+rVV10, 0.35 (39%) in optB88-vdW and 0.16 (18%) in RPBE. On average rev-vdW-DF2 put the 7 from the gas 0.56 eV (77%) too low, the 5 splittings on the surface 0.29 eV (31%) too low and the 3 recombinations 0.28 eV (22%) too high. In rev-vdW-DF2, 29 differences between them of over 0.2 eV (0.87 on average) were 58% off, and 86% had the right sign. So rev-vdW-DF2 missed our pass mark (0.2 eV and 25%, with differences under 50% off and 85% right in sign). RPBE met it. Trends between faces are barely tested. No measured case had a halogen, a precursor or a large ligand, or was on Mo or a silicide.", "Against 9 binding energies of H, O and small molecules on Ru, Rh and Ir, derived from measurements, the mean absolute error was 0.33 eV (29% of the mean size) in rev-vdW-DF2, 0.49 (43%) in r²SCAN+rVV10, 0.33 (29%) in optB88-vdW and 0.29 (25%) in RPBE. In rev-vdW-DF2, all of them were too strong. RPBE's error is mostly that of NH₃ and two alkanes, which it binds too weakly or not at all. In rev-vdW-DF2, 7 differences between them of over 0.2 eV (0.61 on average) were 25% off, and 100% had the right sign. So rev-vdW-DF2 missed our pass mark (0.2 eV and 25%, with differences under 50% off and 85% right in sign). Trends between faces are barely tested. No measured case had a halogen, a precursor or a large ligand, or was on Mo or a compound."], "this_network": {"fragments": 80, "steps": {"with a saddle": 100, "with no saddle on their lowest proposed path": 1, "with an estimated top": 4}, "layers": 13}, "how_steps_are_given": "Each functional's list is the reaction energy and the barrier (electronic, in eV), and log10 of the rate constant per second at 200, 300 and 400 °C. All are for the bare face, and count from reactants that lie apart, so crowding changes them. A rate is the constant times each reactant's coverage, and a landing's is for one site at its dose's pressure. The bonds and the prefactor are rev-vdW-DF2's, and the prefactor goes with the electronic barrier at 300 °C. The lists of fastest steps rank only scissions, chosen transfers and desorption, and not additions or most other reverse steps, which may be faster.", "cycle": {"simulation": "rev-vdW-DF2's at 375 °C", "outcome": "self-limited growth", "its last cycle's balance for each Ir atom, to two figures, without traces but with side reactions, which an endless supply of gas can make huge": "Ir(EtCp)(chd)(g) + 80000 N2H4(g) → Ir(s) + 0.22 C6H6(g) + 4400 NHNH(g) + 12 HCN(g) + 140000 H2(g) + 71000 N2(g) + 8600 NH3(g)", "route": "One closed route along that cycle's net flows, for one unit of Ir. Others run beside it, so its net reaction needn't be the balance.", "net": {"reaction": "Ir(EtCp)(chd)(g) + 13/2 N2H4(g) → Ir(s) + 13 HCN(g) + 15 H2(g)", "electronic energy, and free energy at 200, 300 and 400 °C with each gas at 1 bar, in eV": {"rev-vdW-DF2": [15.22, -2.81, -5.7, -8.63], "r²SCAN+rVV10": [17.39, -0.63, -3.52, -6.46], "optB88-vdW": [13.83, -4.2, -7.09, -10.03], "RPBE": [12.65, -5.37, -8.26, -11.2]}, "agreement": "The functionals agree on the sign at 300 °C, where they differ by up to 4.74 eV, or 77% of its mean size.", "by_other_methods": {"about": "Enthalpy at 298 K, partly from measurement. The gases and the solid's free atoms are in each method, in Gaussians, with rev-vdW-DF2's vibrations. The atoms condense by their elements' measured enthalpies of sublimation (CRC Handbook, 2000), and a compound forms from its elements in rev-vdW-DF2. It has no spin–orbit coupling, whose lowering of a heavy atom would put deposition further downhill. No rate or simulation uses it. Against the tabulated enthalpies of 12 reductions of gaseous halides and oxides by H₂, the mean absolute error was 0.46 eV (20% of the mean size) in ωB97M-V, 0.55 (23%) in ωB97M(2) and 0.35 (15%) in CCSD(T). So ωB97M-V missed our pass mark (0.5 eV and 15%). On the 26 reactions by which the slabs' methods were checked, the mean absolute error was 0.72 eV (21% of the mean size) in ωB97M-V, 0.85 (25%) in ωB97M(2) and 0.32 (9.4%) in CCSD(T). On the 3 that burn ligands, the mean absolute error was 1.68 eV (2.7% of the mean size) in ωB97M-V, 1.68 (2.7%) in ωB97M(2) and 0.32 (2.1%) in CCSD(T) (on the 1 that gave a value). No scored case had Rh or Ir.", "enthalpy_at_25_°C_eV": {"CCSD(T)": 9.27, "ωB97M-V": 11.14, "ωB97M(2)": 10.63}}}, "doses": [{"dose": "Ir(EtCp)(chd)", "sum": "Ir(EtCp)(chd)(g) + N* → Ir(s) + CCHCHC(C)CHC* + CCHCHCHC* + HCN(g) + 5 H2(g)", "steps": [{"step": "Ir(EtCp)(chd)(g) → Ir(EtCp)(chd)*", "rev-vdW-DF2": [-1.29, 0.0, 3.6, 3.6, 3.5], "r²SCAN+rVV10": [-1.71, 0.0, 3.6, 3.6, 3.5], "optB88-vdW": [-1.39, 0.0, 3.6, 3.6, 3.5], "RPBE": [0.55, 0.55, -7.9, -6.9, -6.1]}, {"step": "Ir(EtCp)(chd)* → Ir(chd)* + (EtCp)*", "note": "Its top is the highest of several saddles.", "rev-vdW-DF2": [-2.9, 0.42, 9.3, 9.9, 10.4], "r²SCAN+rVV10": [-3.12, 0.38, 9.8, 10.3, 10.7], "optB88-vdW": [-2.75, 0.55, 8.0, 8.8, 9.4], "RPBE": [-2.21, 1.06, 2.5, 4.3, 5.6], "bonds_at_the_saddle": "Ir–C 2.13 Å", "log10_prefactor": 13.6}, {"step": "Ir(chd)* → Ir(cyclo[CH2CHCHCHCHCH])* + H*", "rev-vdW-DF2": [-0.08, 0.57, 8.1, 8.8, 9.4], "r²SCAN+rVV10": [-0.14, 0.59, 7.8, 8.7, 9.2], "optB88-vdW": [-0.04, 0.58, 8.0, 8.8, 9.3], "RPBE": [0.04, 0.87, 4.9, 6.2, 7.2], "bonds_at_the_saddle": "C–H 1.53 Å", "log10_prefactor": 13.9}, {"step": "(EtCp)* → cyclo[C(CHCH3)CHCHCHCH]* + H*", "rev-vdW-DF2": [-0.56, 0.42, 9.7, 10.3, 10.8], "r²SCAN+rVV10": [-0.69, 0.35, 10.5, 10.9, 11.3], "optB88-vdW": [-0.5, 0.51, 8.7, 9.5, 10.0], "RPBE": [-0.36, 0.56, 8.2, 9.0, 9.7], "bonds_at_the_saddle": "C–H 1.39 Å", "log10_prefactor": 14.0}, {"step": "Ir(cyclo[CH2CHCHCHCHCH])* → Ir* + cyclo[CH2CHCHCHCHCH]*", "rev-vdW-DF2": [0.1, 0.68, 4.5, 5.6, 6.4], "r²SCAN+rVV10": [0.0, 0.62, 5.2, 6.2, 6.9], "optB88-vdW": [0.19, 0.78, 3.5, 4.8, 5.7], "RPBE": [0.91, 1.55, -4.7, -2.0, -0.1], "bonds_at_the_saddle": "Ir–C 2.31 Å", "log10_prefactor": 11.6}, {"step": "cyclo[C(CHCH3)CHCHCHCH]* → cyclo[C(CHCH2)CHCHCHCH]* + H*", "rev-vdW-DF2": [-0.11, 0.69, 6.5, 7.6, 8.4], "r²SCAN+rVV10": [-0.17, 0.67, 6.8, 7.9, 8.6], "optB88-vdW": [-0.03, 0.81, 5.4, 6.7, 7.6], "RPBE": [0.09, 0.87, 4.6, 6.1, 7.1], "bonds_at_the_saddle": "C–H 1.48 Å", "log10_prefactor": 13.7}, {"step": "cyclo[C(CHCH2)CHCHCHCH]* → cyclo[C(CHCH)CHCHCHCH]* + H*", "rev-vdW-DF2": [0.07, 0.71, 6.8, 8.0, 8.8], "r²SCAN+rVV10": [-0.05, 0.63, 7.7, 8.7, 9.4], "optB88-vdW": [0.15, 0.82, 5.6, 7.0, 7.9], "RPBE": [0.12, 0.77, 6.1, 7.4, 8.3], "bonds_at_the_saddle": "C–H 1.47 Å", "log10_prefactor": 14.2}, {"step": "cyclo[C(CHCH)CHCHCHCH]* → cyclo[C(CHC)CHCHCHCH]* + H*", "rev-vdW-DF2": [0.06, 0.56, 8.6, 9.4, 10.0], "r²SCAN+rVV10": [0.03, 0.53, 8.9, 9.7, 10.3], "optB88-vdW": [0.1, 0.62, 8.0, 8.9, 9.6], "RPBE": [0.09, 0.58, 8.3, 9.2, 9.8], "bonds_at_the_saddle": "C–H 1.54 Å", "log10_prefactor": 14.3}, {"step": "cyclo[C(CHC)CHCHCHCH]* → cyclo[C(CHC)CCHCHCH]* + H*", "rev-vdW-DF2": [0.53, 1.11, 2.8, 4.6, 5.9], "r²SCAN+rVV10": [0.48, 1.11, 2.7, 4.6, 5.9], "optB88-vdW": [0.61, 1.22, 1.5, 3.6, 5.0], "RPBE": [0.58, 1.19, 1.9, 3.9, 5.3], "bonds_at_the_saddle": "C–H 1.56 Å", "log10_prefactor": 14.3}, {"step": "cyclo[CH2CHCHCHCHCH]* → C6H6* + H*", "rev-vdW-DF2": [-0.47, 0.44, 9.3, 9.9, 10.4], "r²SCAN+rVV10": [-0.54, 0.41, 9.6, 10.2, 10.6], "optB88-vdW": [-0.41, 0.54, 8.2, 9.0, 9.6], "RPBE": [-0.35, 0.55, 8.1, 9.0, 9.6], "bonds_at_the_saddle": "C–H 1.50 Å", "log10_prefactor": 13.8}, {"step": "cyclo[C(CHC)CCHCHCH]* → cyclo[C(CHC)CCCHCH]* + H*", "rev-vdW-DF2": [0.47, 1.09, 3.6, 5.5, 6.9], "r²SCAN+rVV10": [0.55, 1.16, 3.0, 5.0, 6.4], "optB88-vdW": [0.32, 1.01, 4.5, 6.3, 7.5], "RPBE": [0.08, 0.84, 6.3, 7.8, 8.8], "bonds_at_the_saddle": "C–H 1.49 Å", "log10_prefactor": 15.2}, {"step": "C6H6* → cyclo[CCHCHCHCHCH]* + H*", "rev-vdW-DF2": [0.56, 1.2, 2.2, 4.2, 5.7], "r²SCAN+rVV10": [0.47, 1.16, 2.6, 4.5, 5.9], "optB88-vdW": [0.62, 1.29, 1.2, 3.4, 4.9], "RPBE": [0.6, 1.26, 1.6, 3.7, 5.2], "bonds_at_the_saddle": "C–H 1.58 Å", "log10_prefactor": 14.7}, {"step": "cyclo[C(CHC)CCCHCH]* → CCHCHC(C)CHC*", "note": "Its top is the highest of several saddles.", "rev-vdW-DF2": [-0.96, 0.18, 11.5, 11.8, 12.0], "r²SCAN+rVV10": [-1.16, 0.16, 11.7, 11.9, 12.1], "optB88-vdW": [-0.8, 0.26, 10.6, 11.0, 11.3], "RPBE": [-0.69, 0.26, 10.6, 11.0, 11.3], "bonds_at_the_saddle": "C–C 1.81 Å", "log10_prefactor": 13.3}, {"step": "cyclo[CCHCHCHCHCH]* → cyclo[CCCHCHCHCH]* + H*", "rev-vdW-DF2": [0.26, 1.01, 3.8, 5.6, 6.9], "r²SCAN+rVV10": [0.37, 1.17, 2.1, 4.2, 5.7], "optB88-vdW": [0.09, 0.84, 5.6, 7.1, 8.1], "RPBE": [-0.25, 0.51, 9.1, 10.0, 10.7], "bonds_at_the_saddle": "C–H 1.23 Å", "log10_prefactor": 14.5}, {"step": "cyclo[CCCHCHCHCH]* → CCHCHCHCHC*", "rev-vdW-DF2": [-0.6, 1.0, 3.3, 5.1, 6.3], "r²SCAN+rVV10": [-0.85, 1.04, 2.9, 4.7, 6.0], "optB88-vdW": [-0.36, 1.08, 2.5, 4.4, 5.7], "RPBE": [-0.09, 1.03, 3.0, 4.8, 6.1], "bonds_at_the_saddle": "C–C 1.85 Å", "log10_prefactor": 13.9}, {"step": "CCHCHCHCHC* → CCHCHCHCC* + H*", "rev-vdW-DF2": [0.47, 1.58, -1.3, 1.4, 3.4], "r²SCAN+rVV10": [0.55, 1.74, -3.0, 0.0, 2.2], "optB88-vdW": [0.34, 1.5, -0.5, 2.1, 4.0], "RPBE": [0.12, 1.29, 1.7, 4.0, 5.5], "bonds_at_the_saddle": "C–H 1.41 Å", "log10_prefactor": 15.3}, {"step": "CCHCHCHCC* → CCHCHCHC* + C*", "rev-vdW-DF2": [-0.56, 0.9, 4.0, 5.6, 6.7], "r²SCAN+rVV10": [-0.75, 0.92, 3.8, 5.4, 6.6], "optB88-vdW": [-0.4, 1.0, 3.0, 4.8, 6.0], "RPBE": [-0.23, 1.04, 2.5, 4.4, 5.7], "bonds_at_the_saddle": "C–C 1.92 Å", "log10_prefactor": 13.5}, {"step": "C* + N* → CN*", "rev-vdW-DF2": [0.52, 2.03, -7.8, -4.0, -1.4], "r²SCAN+rVV10": [0.6, 2.18, -9.3, -5.3, -2.5], "optB88-vdW": [0.37, 2.03, -7.7, -4.0, -1.4], "RPBE": [0.28, 1.96, -7.0, -3.4, -0.8], "bonds_at_the_saddle": "C–N 1.79 Å", "log10_prefactor": 13.8}, {"step": "CN* + H* → HCN*", "rev-vdW-DF2": [-0.1, 0.95, 2.7, 4.4, 5.6], "r²SCAN+rVV10": [0.01, 1.07, 1.4, 3.3, 4.7], "optB88-vdW": [-0.05, 1.04, 1.8, 3.6, 4.9], "RPBE": [-0.02, 1.02, 2.0, 3.8, 5.1], "bonds_at_the_saddle": "C–H 1.32 Å", "log10_prefactor": 12.8}, {"step": "HCN* → HCN(g)", "rev-vdW-DF2": [1.42, 1.42, 2.4, 5.0, 6.7], "r²SCAN+rVV10": [1.67, 1.67, -0.2, 2.8, 4.9], "optB88-vdW": [1.27, 1.27, 3.9, 6.2, 7.8], "RPBE": [0.67, 0.67, 10.3, 11.5, 12.3], "log10_prefactor": 17.4}, {"step": "2 H* → H2*", "times": "5", "rev-vdW-DF2": [0.96, 1.01, 4.0, 6.0, 7.3], "r²SCAN+rVV10": [1.18, 1.19, 2.2, 4.4, 6.0], "optB88-vdW": [0.88, 0.95, 4.7, 6.5, 7.8], "RPBE": [0.77, 0.93, 4.9, 6.7, 7.9], "bonds_at_the_saddle": "H–H 0.76 Å", "log10_prefactor": 14.9}, {"step": "H2* → H2(g)", "times": "5", "rev-vdW-DF2": [0.05, 0.05, 11.1, 11.0, 11.0], "r²SCAN+rVV10": [0.06, 0.06, 11.0, 10.9, 10.9], "optB88-vdW": [0.06, 0.06, 11.0, 10.9, 10.9], "RPBE": [-0.02, 0.0, 11.8, 11.6, 11.5], "log10_prefactor": 11.4}, {"step": "Ir* → Ir(s)", "reaction_energy_eV": {"rev-vdW-DF2": -1.83, "r²SCAN+rVV10": -1.93, "optB88-vdW": -1.73, "RPBE": -1.72}}]}, {"dose": "N2H4", "sum": "CCHCHC(C)CHC* + CCHCHCHC* + 13/2 N2H4(g) → 12 HCN(g) + 10 H2(g) + N*", "steps": [{"step": "CCHCHC(C)CHC* → CCHCHCCHC* + C*", "rev-vdW-DF2": [0.07, 1.46, -2.2, 0.4, 2.3], "r²SCAN+rVV10": [-0.01, 1.42, -1.8, 0.8, 2.6], "optB88-vdW": [0.04, 1.51, -2.7, 0.1, 2.0], "RPBE": [0.05, 1.61, -3.8, -0.9, 1.2], "bonds_at_the_saddle": "C–C 2.71 Å", "log10_prefactor": 13.3}, {"step": "CCHCHCCHC* → CHCCHCHC* + C*", "rev-vdW-DF2": [0.17, 1.29, -0.2, 2.1, 3.8], "r²SCAN+rVV10": [0.1, 1.31, -0.5, 1.9, 3.6], "optB88-vdW": [0.2, 1.27, -0.1, 2.2, 3.9], "RPBE": [0.21, 1.31, -0.4, 1.9, 3.6], "bonds_at_the_saddle": "C–C 2.23 Å", "log10_prefactor": 13.4}, {"step": "CCHCHCHC* → CHCHCHC* + C*", "rev-vdW-DF2": [0.59, 1.66, -4.9, -1.9, 0.2], "r²SCAN+rVV10": [0.45, 1.64, -4.8, -1.8, 0.3], "optB88-vdW": [0.71, 1.67, -5.1, -2.1, 0.1], "RPBE": [0.73, 1.72, -5.6, -2.5, -0.3], "bonds_at_the_saddle": "C–C 2.58 Å", "log10_prefactor": 12.6}, {"step": "CHCCHCHC* → CCHCHC* + CH*", "note": "Its lowest proposed path had no saddle. Any further barrier is the height of a pose on that path over the lowest one.", "rev-vdW-DF2": [-0.46, 3.3, 4.9, 6.1], "r²SCAN+rVV10": [-0.66, 0.95, 3.2, 4.9, 6.1], "optB88-vdW": [-0.28, 0.99, 2.8, 4.5, 5.8], "RPBE": [-0.27, 0.98, 2.9, 4.6, 5.8], "log10_prefactor": 13.2}, {"step": "N2H4(g) → N2H4*", "times": "13/2", "rev-vdW-DF2": [-1.73, 0.0, 5.2, 5.1, 5.1], "r²SCAN+rVV10": [-1.99, 0.0, 5.2, 5.1, 5.1], "optB88-vdW": [-1.65, 0.0, 5.2, 5.1, 5.1], "RPBE": [-0.74, 0.0, 5.2, 5.1, 5.1]}, {"step": "N2H4* → NH2NH* + H*", "times": "13/2", "rev-vdW-DF2": [-0.33, 0.69, 7.1, 8.1, 8.8], "r²SCAN+rVV10": [-0.4, 0.74, 6.6, 7.7, 8.4], "optB88-vdW": [-0.3, 0.71, 6.9, 7.9, 8.6], "RPBE": [-0.24, 0.72, 6.8, 7.8, 8.5], "bonds_at_the_saddle": "N–H 1.47 Å", "log10_prefactor": 14.1}, {"step": "NH2NH* → NH2* + NH*", "times": "13/2", "rev-vdW-DF2": [-1.06, 0.65, 7.7, 8.7, 9.5], "r²SCAN+rVV10": [-1.12, 0.77, 6.4, 7.7, 8.6], "optB88-vdW": [-1.07, 0.61, 8.1, 9.1, 9.8], "RPBE": [-1.03, 0.63, 7.9, 8.9, 9.7], "bonds_at_the_saddle": "N–N 2.04 Å", "log10_prefactor": 14.5}, {"step": "NH2* → NH* + H*", "times": "13/2", "rev-vdW-DF2": [-0.21, 1.04, 3.8, 5.5, 6.6], "r²SCAN+rVV10": [-0.25, 1.05, 3.7, 5.4, 6.6], "optB88-vdW": [-0.19, 1.1, 3.2, 5.0, 6.2], "RPBE": [-0.15, 1.13, 2.9, 4.7, 6.0], "bonds_at_the_saddle": "N–H 1.36 Å", "log10_prefactor": 14.6}, {"step": "NH* → H* + N*", "times": "13", "rev-vdW-DF2": [0.21, 1.19, 2.1, 4.1, 5.5], "r²SCAN+rVV10": [0.14, 1.21, 2.0, 4.0, 5.4], "optB88-vdW": [0.23, 1.24, 1.6, 3.7, 5.1], "RPBE": [0.23, 1.2, 2.1, 4.1, 5.5], "bonds_at_the_saddle": "N–H 1.41 Å", "log10_prefactor": 14.6}, {"step": "CHCHCHC* → CHCHC* + CH*", "times": "2", "rev-vdW-DF2": [-0.22, 0.89, 4.4, 6.0, 7.1], "r²SCAN+rVV10": [-0.3, 0.92, 4.0, 5.7, 6.8], "optB88-vdW": [-0.18, 3.8, 5.5, 6.7], "RPBE": [-0.19, 0.93, 3.9, 5.6, 6.7], "bonds_at_the_saddle": "C–C 1.95 Å", "log10_prefactor": 13.7}, {"step": "CHCHC* → CHC* + CH*", "times": "2", "rev-vdW-DF2": [0.0, 1.27, 0.6, 2.9, 4.5], "r²SCAN+rVV10": [-0.08, 1.32, 0.2, 2.5, 4.1], "optB88-vdW": [0.05, 1.3, 0.4, 2.7, 4.3], "RPBE": [0.01, 1.29, 0.5, 2.8, 4.4], "bonds_at_the_saddle": "C–C 2.00 Å", "log10_prefactor": 14.1}, {"step": "CHC* → CH* + C*", "times": "2", "rev-vdW-DF2": [-0.72, 0.72, 5.1, 6.4, 7.3], "r²SCAN+rVV10": [-0.79, 0.73, 5.1, 6.4, 7.3], "optB88-vdW": [-0.68, 0.74, 5.0, 6.3, 7.2], "RPBE": [-0.65, 0.76, 4.8, 6.1, 7.1], "bonds_at_the_saddle": "C–C 2.29 Å", "log10_prefactor": 12.8}, {"step": "CH* → C* + H*", "times": "7", "rev-vdW-DF2": [0.47, 1.1, 2.6, 4.5, 5.8], "r²SCAN+rVV10": [0.37, 1.05, 3.2, 4.9, 6.2], "optB88-vdW": [0.5, 1.17, 1.9, 3.9, 5.3], "RPBE": [0.54, 1.17, 1.9, 3.9, 5.3], "bonds_at_the_saddle": "C–H 1.53 Å", "log10_prefactor": 14.2}, {"step": "CCHCHC* + H* → CHCHCHC*", "rev-vdW-DF2": [0.28, 0.6, 6.7, 7.8, 8.5], "r²SCAN+rVV10": [0.36, 0.63, 6.4, 7.5, 8.3], "optB88-vdW": [0.21, 0.64, 6.3, 7.4, 8.2], "RPBE": [0.22, 0.61, 6.5, 7.7, 8.4], "bonds_at_the_saddle": "C–H 1.46 Å", "log10_prefactor": 13.0}, {"step": "C* + N* → CN*", "times": "12", "values": "as above"}, {"step": "CN* + H* → HCN*", "times": "12", "values": "as above"}, {"step": "HCN* → HCN(g)", "times": "12", "values": "as above"}, {"step": "2 H* → H2*", "times": "10", "values": "as above"}, {"step": "H2* → H2(g)", "times": "10", "values": "as above"}]}]}, "competing_reactions": {"fastest_steps_of_each_reactant_and_ligand": {"Ir(EtCp)(chd)*": [{"step": "Ir(EtCp)(chd)* → Ir(chd)* + (EtCp)*", "values": "as above"}, {"step": "Ir(EtCp)(chd)* → Ir(cyclo[CH2CHCHCHCHCH])(EtCp)* + H*", "rev-vdW-DF2": [-2.67, 0.52, 8.6, 9.6, 10.2], "r²SCAN+rVV10": [-2.94, 0.67, 7.0, 8.2, 9.1], "optB88-vdW": [-2.51, 0.51, 8.7, 9.6, 10.2], "RPBE": [-1.53, 0.06, 13.0, 13.1, 13.1], "bonds_at_the_saddle": "C–H 1.61 Å", "log10_prefactor": 14.1}, {"step": "Ir(EtCp)(chd)* → Ir(cyclo[C(CHCH3)CHCHCHCH])(chd)* + H*", "rev-vdW-DF2": [-2.99, 0.61, 8.1, 9.1, 9.9], "r²SCAN+rVV10": [-3.33, 0.62, 7.9, 9.0, 9.8], "optB88-vdW": [-2.77, 0.73, 6.8, 8.0, 9.0], "RPBE": [-1.42, 0.77, 6.4, 7.7, 8.7], "bonds_at_the_saddle": "C–H 1.44 Å", "log10_prefactor": 14.5}, {"step": "Ir(EtCp)(chd)* → Ir(EtCp)(chd)(g)", "rev-vdW-DF2": [1.29, 1.29, 5.0, 7.3, 9.0], "r²SCAN+rVV10": [1.71, 1.71, 0.5, 3.6, 5.8], "optB88-vdW": [1.39, 1.39, 3.9, 6.4, 8.2], "RPBE": [-0.55, 0.0, 13.0, 13.1, 13.1], "log10_prefactor": 18.7}], "N2H4*": [{"step": "N2H4* → 2 NH2*", "rev-vdW-DF2": [-1.17, 0.23, 11.1, 11.4, 11.6], "r²SCAN+rVV10": [-1.27, 0.32, 10.1, 10.6, 10.9], "optB88-vdW": [-1.18, 0.18, 11.5, 11.8, 12.0], "RPBE": [-1.12, 0.2, 11.4, 11.6, 11.8], "bonds_at_the_saddle": "N–N 1.89 Å", "log10_prefactor": 13.4}, {"step": "N2H4* → NH2NH* + H*", "values": "as above"}, {"step": "N2H4* → N2H4(g)", "rev-vdW-DF2": [1.73, 1.73, -0.2, 2.8, 4.9], "r²SCAN+rVV10": [1.99, 1.99, -3.1, 0.4, 2.9], "optB88-vdW": [1.65, 1.65, 0.6, 3.5, 5.4], "RPBE": [0.74, 0.74, 10.3, 11.4, 12.2], "log10_prefactor": 18.0}], "(EtCp)*": [{"step": "(EtCp)* → cyclo[C(CHCH3)CHCHCHCH]* + H*", "values": "as above"}], "chd*": [{"step": "chd* → cyclo[CH2CHCHCHCHCH]* + H*", "rev-vdW-DF2": [-0.48, 0.44, 9.2, 9.8, 10.3], "r²SCAN+rVV10": [-0.6, 0.4, 9.6, 10.2, 10.6], "optB88-vdW": [-0.42, 0.53, 8.2, 9.0, 9.6], "RPBE": [-0.35, 0.56, 7.9, 8.8, 9.4], "bonds_at_the_saddle": "C–H 1.48 Å", "log10_prefactor": 13.7}, {"step": "chd* → chd(g)", "rev-vdW-DF2": [2.53, 2.53, -7.9, -3.2, 0.0], "r²SCAN+rVV10": [2.96, 2.96, -12.5, -7.0, -3.3], "optB88-vdW": [2.38, 2.38, -6.3, -1.9, 1.1], "RPBE": [0.81, 0.81, 10.5, 11.9, 12.9], "log10_prefactor": 19.0}]}, "the_precursor_alone": {"about": "One dose and purge of the precursor on the clean face at 400 °C, in rev-vdW-DF2's simulation.", "gases_given_off_less_taken_up_per_nm2": {"H2(g)": 7.2, "Ir(EtCp)(chd)(g)": -1.4, "C6H6(g)": 0.3}, "left_on_each_nm2": {"CCHCHC(C)CHC*": 1.3, "CCHCHCHC*": 1.1, "CCHCHC*": 0.45, "C*": 0.38}, "one_of_its_routes": "Ir(EtCp)(chd)(g) → Ir(s) + C6H6(g) + CCHCHC(C)CHC* + 4 H2(g)", "steps": [{"step": "Ir(EtCp)(chd)(g) → Ir(EtCp)(chd)*", "values": "as above"}, {"step": "Ir(EtCp)(chd)* → Ir(chd)* + (EtCp)*", "values": "as above"}, {"step": "Ir(chd)* → Ir(cyclo[CH2CHCHCHCHCH])* + H*", "values": "as above"}, {"step": "(EtCp)* → cyclo[C(CHCH3)CHCHCHCH]* + H*", "values": "as above"}, {"step": "Ir(cyclo[CH2CHCHCHCHCH])* → Ir* + cyclo[CH2CHCHCHCHCH]*", "values": "as above"}, {"step": "cyclo[C(CHCH3)CHCHCHCH]* → cyclo[C(CHCH2)CHCHCHCH]* + H*", "values": "as above"}, {"step": "cyclo[C(CHCH2)CHCHCHCH]* → cyclo[C(CHCH)CHCHCHCH]* + H*", "values": "as above"}, {"step": "cyclo[C(CHCH)CHCHCHCH]* → cyclo[C(CHC)CHCHCHCH]* + H*", "values": "as above"}, {"step": "cyclo[C(CHC)CHCHCHCH]* → cyclo[C(CHC)CCHCHCH]* + H*", "values": "as above"}, {"step": "cyclo[CH2CHCHCHCHCH]* → C6H6* + H*", "values": "as above"}, {"step": "cyclo[C(CHC)CCHCHCH]* → cyclo[C(CHC)CCCHCH]* + H*", "values": "as above"}, {"step": "cyclo[C(CHC)CCCHCH]* → CCHCHC(C)CHC*", "values": "as above"}, {"step": "C6H6* → C6H6(g)", "rev-vdW-DF2": [2.29, 2.29, -6.0, -1.8, 1.1], "r²SCAN+rVV10": [2.73, 2.73, -10.8, -5.8, -2.3], "optB88-vdW": [2.04, 2.04, -3.4, 0.3, 2.9], "RPBE": [0.5, 0.5, 13.0, 13.1, 13.1], "log10_prefactor": 18.3}, {"step": "2 H* → H2*", "times": "4", "values": "as above"}, {"step": "H2* → H2(g)", "times": "4", "values": "as above"}, {"step": "Ir* → Ir(s)", "values": "as above"}]}, "by_thermodynamics": {"about": "Each reactant's most favourable overall reaction by itself or with the film, whatever its rate, among the calculated solids and this network's gases, by rev-vdW-DF2's free energy at 300 °C.", "Ir(EtCp)(chd)": {"reaction": "Ir(EtCp)(chd)(g) → Ir(s) + 35/4 C(s) + 17/4 CH4(g)", "electronic energy, and free energy at 200, 300 and 400 °C with each gas at 1 bar, in eV": {"rev-vdW-DF2": [-5.58, -7.75, -8.15, -8.54], "r²SCAN+rVV10": [-5.75, -7.93, -8.33, -8.71], "optB88-vdW": [-5.77, -7.94, -8.34, -8.73], "RPBE": [-4.66, -6.84, -7.24, -7.62]}, "agreement": "The functionals agree on the sign at 300 °C, where they differ by up to 1.10 eV, or 14% of its mean size."}, "N2H4": {"reaction": "N2H4(g) → 2 H2(g) + N2(g)", "electronic energy, and free energy at 200, 300 and 400 °C with each gas at 1 bar, in eV": {"rev-vdW-DF2": [-0.21, -1.88, -2.13, -2.38], "r²SCAN+rVV10": [-0.06, -1.73, -1.98, -2.23], "optB88-vdW": [-0.34, -2.0, -2.25, -2.51], "RPBE": [-0.4, -2.07, -2.32, -2.57]}, "agreement": "The functionals agree on the sign at 300 °C, where they differ by up to 0.34 eV, or 16% of its mean size."}}, "decomposition_in_the_gas": {"method": "Single points in Gaussian bases in our DFT code, on PBE0-D3(BJ) structures, for the single steps that a search with the learned potential OrbMol-v2 found likeliest. Saddles have transition-state theory's rates, and bonds that break without one a ceiling, from rejoining at every collision. The rates are for 10 Pa of the vapour in 100 Pa of N2, and are forward ones alone, so less is lost where the products rejoin. Surfaces, chains and routes of several steps aren't counted, and can be far faster. Against 5 measured rates of silanes' and aluminium alkyls' eliminations at high pressure, the rates were off by a mean factor of 18.1 in ωB97M-V, 19.8 in PBE0-D3(BJ) and 86.0 in r²SCAN-D4. As free-energy barriers, in ωB97M-V, 8 differences between them of over 0.2 eV (0.68 on average) were 29% off, and 100% had the right sign. So ωB97M-V missed our pass mark (tenfold, with differences under 50% off and 85% right in sign). No transition metal's rate was checked, nor the slowing at low pressure. These rates aren't in the simulation.", "Ir(EtCp)(chd)": {"fastest_at_400_°C": "Ir(EtCp)(chd) → Ir(cyclo[C(CH2)CHCHCHCH])(chd) + CH3", "doubts": ["A cyclic diene can pass its hydrogens to the metal and on to another ligand, or lose them as H2, in several steps, which the total lacks."], "log10 of a ceiling on the calculated channels' forward rate per second at 200, 300 and 400 °C": {"ωB97M-V": [-18.8, -12.1, -7.4], "PBE0-D3(BJ)": [-17.1, -10.7, -6.2], "r²SCAN-D4": [-13.6, -7.8, -3.8], "ωB97M(2)": [-19.1, -12.3, -7.6], "CCSD(T)": [-18.1, -11.6, -7.0]}}, "N2H4": {"fastest_at_400_°C": "N2H4 → 2 NH2", "doubts": ["The total lacks N2H4 → NHNH + H2, which has no rate but may be faster."], "log10 of a ceiling on the calculated channels' forward rate per second at 200, 300 and 400 °C": {"ωB97M-V": [-16.7, -11.6, -8.0], "PBE0-D3(BJ)": [-16.1, -11.1, -7.6], "r²SCAN-D4": [-13.5, -9.0, -5.9], "ωB97M(2)": [-16.8, -11.7, -8.1], "CCSD(T)": [-15.6, -10.7, -7.3]}}}}, "simulated_growth": {"about": "Simulated every 25 °C. Growth is the metal's atoms a nm² in the last cycle, and counts from 0.15. It's unlimited, as in chemical vapour deposition, if it's over 30 or if a dose of the precursor by itself still deposits over a quarter as much after 200 to 1,900 s of it, on the shared steps, which lack any traps or routes that this cycle's add. That deposit may then still be changing, by tenfold or more. What one reactant deposits otherwise is named at about that share, and etching is a net loss of the metal. Such rates assume an endless supply of gas. Self-limited growth needn't be saturated, since the cycle may clear the residues that stop a reactant by itself. A window is where growth is self-limited, the metal's share of the deposit is within 9 at.% of the film's, the precursor doesn't go on depositing with its residues, and no foreign solid is named. One is named only if it's favoured at the end of every dose (in unlimited growth, of the precursor's), among the elements and the incomplete set of compounds, nearly all binary, that were calculated. The face also has to hold over one atom a nm² of each of its foreign elements, even if only in whole ligands, so a solid may be favoured within a window too. Of several, the one that gains most for each of its atoms is named, though another may be more stable. All four functionals put every checked deposition from a halide, a carbonyl or RuO4 too far uphill, by about half of its enthalpy's mean size, so a lack of growth, or etching, may be false even where they agree.", "doubt": "The precursor's carbon has no sink in the model's main runs, so any that stays shuts the face, and limits the growth by assumption. A lack of deposition by the precursor alone, or a window's upper end, is therefore no sign that it's stable. In the other limit, if its carbon can also become graphite with no barrier, which may be too easy, the precursor alone first goes on depositing at 350 °C in rev-vdW-DF2. Only bare C atoms and chains become graphite, so any other fragments can jam the face, and delay that by over 100 K. Near or below the simulated amounts of NH*, DFT's layers rebuild the face or react, so their saturation is unsure, and a real face may go on reacting. Whether rev-vdW-DF2 has a window rests on which adsorbates are assumed to crowd each other.", "rev-vdW-DF2": {"outcomes": {"50 °C": "no growth of Ir", "75 to 300 °C": "no growth of Ir, with solid C favoured", "325 °C": "self-limited growth, with solid C favoured", "350 to 650 °C": "self-limited growth"}, "°C": [100, 150, 200, 250, 300, 350, 400], "Ir in a cycle": [0, 0, 0, 0, 0.0075, 1.4, 1.5], "Ir from the precursor alone, with no sink for its carbon": [0, 0, 0, 0, 0, 0, 0], "Ir from the precursor alone, if its residues can form solids, and its carbon graphite, with no barrier": [0, 0, 0, 0, 0, 0.45, 3.6], "C left in broken ligands by its first dose": [16, 17, 17, 16, 17, 17, 17], "at_300_°C_where_the_cycles_give_no_growth": {"left_on_each_nm2": {"N*": 5.9, "CCHCHC*": 2.6, "CCHCHCHC*": 1.4, "CCHCHC(C)CHC*": 0.075}, "most_limiting_step": "CHCHC* → CHC* + CH*, in the dose and purge of N2H4. Its barrier on the bare face is 1.27 eV. Made ten times faster both ways, it raises the growth a few cycles later from 0.0075 to 0.018, the most of 45 tried that pile up no residue. Over the last 20 of 200 more cycles the mean growth is 0.021 with that haste, and 0.0075 without."}}, "r²SCAN+rVV10": {"outcomes": {"50 to 125 °C": "no growth of Ir", "150 to 350 °C": "no growth of Ir, with solid C favoured", "375 °C": "self-limited growth, with solid C favoured", "400 to 650 °C": "self-limited growth"}, "°C": [100, 150, 200, 250, 300, 350, 400], "Ir in a cycle": [0, 0, 0, 0, 0, 0.027, 1.6], "Ir from the precursor alone, with no sink for its carbon": [0, 0, 0, 0, 0, 0, 0], "Ir from the precursor alone, if its residues can form solids, and its carbon graphite, with no barrier": [0, 0, 0, 0, 0, 0, 2.2], "C left in broken ligands by its first dose": [17, 17, 18, 17, 17, 18, 18], "at_350_°C_where_the_cycles_give_no_growth": {"left_on_each_nm2": {"N*": 5.9, "CCHCHC*": 2.6, "CCHCHCHC*": 1.5, "CN*": 0.055}, "most_limiting_step": "N2H4* → NH2NH* + H*, in the dose and purge of N2H4. Its barrier on the bare face is 0.74 eV. Made ten times faster both ways, it raises the growth a few cycles later from 0.027 to 0.84, the most of 46 tried that pile up no residue. Over the last 20 of 200 more cycles the mean growth is 0.83 with that haste, and 0.029 without."}}, "optB88-vdW": {"outcomes": {"50 to 300 °C": "no growth of Ir, with solid C favoured", "325 to 350 °C": "self-limited growth, with solid C favoured", "375 to 650 °C": "self-limited growth"}, "°C": [100, 150, 200, 250, 300, 350, 400], "Ir in a cycle": [0.0066, 0, 0, 0, 0.076, 1.6, 1.8], "Ir from the precursor alone, with no sink for its carbon": [0.018, 0, 0, 0, 0, 0, 0], "Ir from the precursor alone, if its residues can form solids, and its carbon graphite, with no barrier": [0.018, 0, 0, 0, 0, 0.87, 4.6], "C left in broken ligands by its first dose": [10, 15, 17, 17, 18, 18, 18], "at_300_°C_where_the_cycles_give_no_growth": {"left_on_each_nm2": {"N*": 5.6, "CCHCHCHC*": 2.3, "CCHCHC*": 1.4, "CN*": 0.25}, "most_limiting_step": "C* + N* → CN*, in the dose and purge of N2H4. Its barrier on the bare face is 2.03 eV. Made ten times faster both ways, it raises the growth a few cycles later from 0.074 to 0.47, the most of 45 tried that pile up no residue. Over the last 20 of 200 more cycles the mean growth is 0.37 with that haste, and 0.068 without."}}, "RPBE": {"outcomes": {"50 to 650 °C": "no growth of Ir"}, "°C": [100, 150, 200, 250, 300, 350, 400], "Ir in a cycle": [0, 0, 0, 0, 0, 0, 0], "Ir from the precursor alone, with no sink for its carbon": [0, 0, 0, 0, 0, 0, 0], "Ir from the precursor alone, if its residues can form solids, and its carbon graphite, with no barrier": [0, 0, 0, 0, 0, 0, 0], "C left in broken ligands by its first dose": [0, 0, 0, 0, 0, 0, 0], "at_400_°C_where_the_cycles_give_no_growth": {"left_on_each_nm2": {"N*": 3.9}, "most_limiting_step": "Ir(EtCp)(chd)* → Ir(cyclo[CH2CHCHCHCHCH])(EtCp)* + H*, in the dose and purge of Ir(EtCp)(chd). Its barrier on the bare face is 0.06 eV. Made ten times faster both ways, it raises the growth a few cycles later from 1.3e-05 to 2.3e-05, the most of 42 tried that pile up no residue. Over the last 20 of 200 more cycles the mean growth is 2.3e-05 with that haste, and 1.3e-05 without."}}, "rev-vdW-DF2, if every adsorbate crowds every other": {"50 to 75 °C": "no growth of Ir", "100 °C": "no growth of Ir, with solid C favoured", "125 °C": "no growth of Ir", "150 to 425 °C": "no growth of Ir, with solid C favoured", "450 to 525 °C": "self-limited growth, with solid C favoured", "550 to 650 °C": "self-limited growth"}}, "one_simulated_cycle": {"about": "Cycle 4 of rev-vdW-DF2's simulation at 375 °C, on each nm². Only the largest amounts are given.", "doses": [{"dose": "Ir(EtCp)(chd)", "gases_given_off_less_taken_up": {"H2(g)": 7.4, "Ir(EtCp)(chd)(g)": -1.5, "HCN(g)": 1.0, "C6H6(g)": 0.34}, "left_after_its_purge": {"N*": 3.7, "CCHCHC(C)CHC*": 1.3, "CCHCHCHC*": 1.2, "CCHCHC*": 0.45, "C*": 0.25, "CN*": 0.13}}, {"dose": "N2H4", "gases_given_off_less_taken_up": {"H2(g)": 220000, "N2H4(g)": -120000, "N2(g)": 110000, "NH3(g)": 13000, "NHNH(g)": 6800, "HCN(g)": 17}, "left_after_its_purge": {"N*": 4.8, "CN*": 0.056}}]}, "simulated_window_up_to_400_°C": {"rev-vdW-DF2": "350 to 400 °C", "r²SCAN+rVV10": "400 °C", "optB88-vdW": "375 to 400 °C", "RPBE": "none", "agreement": "The functionals disagree on whether there is one.", "rev-vdW-DF2, if every adsorbate crowds every other": "none", "what the precursor's own deposition leaves of each window if its carbon can also become graphite with no barrier": {"rev-vdW-DF2": "none", "r²SCAN+rVV10": "none", "optB88-vdW": "none"}, "caveat": "Within rev-vdW-DF2's window, a long dose of the precursor by itself favours solid C. It might go on decomposing on that solid, which the model can't show, so a real window may end far lower.", "solids_within_a_cycle": "At 375 °C rev-vdW-DF2 favours solid C after Ir(EtCp)(chd), by 0.67 eV an atom. The model keeps such atoms on top, for another dose to remove, so a real film may be less pure, or that solid.", "self-limited growth, without the window's other conditions": {"rev-vdW-DF2": "325 to 400 °C", "r²SCAN+rVV10": "375 to 400 °C", "optB88-vdW": "325 to 400 °C", "RPBE": "none"}}}